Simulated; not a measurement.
{"material": "amorphous SiO₂/largely crystalline HfO₂ with an oxide layer of 50% Ca and 50% La, at 3.6×10¹⁴ cations/cm²", "family": "thinner and thicker dipole layers between amorphous silica and largely crystalline hafnia", "design": {"dopant": "Ca", "codopant": "La", "share": 50, "cations": 4}, "added_cations_1e14_per_cm2": {"Ca": 1.81, "La": 1.81}, "method": "Learned potentials made this structure. NEP89 quenched the two films, and PET-MAD relaxed them, and then, with every mass set to 25 u, melted the middle of the stack at 5000 K, held it at 3200 K for 4.5 ps, cooled it to 1400 K in 9 ps and then to 100 K, and relaxed it. r²SCAN at 500 eV (PAW, Γ point, dipole correction) then relaxed it for up to 12 steps, towards 0.12 eV/Å. Atoms tagged 0 stayed where the potentials put them, and those tagged 2 moved as one body. The undoped stacks' and crystalline oxides' values were calculated beforehand in the DFT code, with the same PAW files. A threshold shift is the vacuum step of a blank, which is the same stack with a layer of HfO₂, less this stack's. The blank's layer has as many cations as this one. What HSE06 adds to the blank is taken from a blank with eight. No cell was tested for whether bonds still join the silica to the hafnia.", "check_against_measurements": "At this dose the method failed its check. With La, Al and Y, mean shifts from the blank were 0.165 V off, where predicting no shift gives 0.166, though the three came out in the measured order. From the stack with no layer, which wasn't the check's zero, they were 0.05 V off. The measured values were interpolated or scaled from other doses, and the other elements and quantities are unchecked at this one. No measured shift was compared for Ca. Measured with La alone, in other stacks: −55 mV for each 10¹⁴/cm² (Suarez-Segovia et al., IEEE Electron Device Letters), and −0.35 V from a cap of unknown dose (Sato et al., VLSI Symposium 2008).", "limits": "There is no silicon channel, gate metal or fixed charge, and the layer was put at the interface by hand. The potentials have no explicit long-range electrostatics. PET-MAD's energies favour large dipoles more than r²SCAN's do, so it probably exaggerates differences between layers. The slab's free faces can set its gap. The melt's height is fixed by an assumed volume for each oxide, which the added thickness mostly repeats.", "note": "This is one small glass. Its step scatters from glass to glass by 0.6 to 1.2 V, depending on the layer, so only the mean of many is a prediction. A state's shares are as the DFT code divides it among the atoms, and another division would give other shares.", "zero_of_the_shifts": "The blank only adds HfO₂ to HfO₂, which should shift nothing, yet its vacuum step lies 0.21 ± 0.05 V from that of the stack with no layer, for an unknown cause. So the zero of these shifts is unsure by about that much, and those from the blank were mostly more negative than the measured ones.", "threshold_shift_of_all_cells_V": {"mean": -0.35, "standard_error": 0.078, "cells": 127, "mean_from_the_stack_with_no_layer": -0.136}, "r2SCAN": {"vacuum_step_hafnia_less_silica_eV": -1.415, "slab_gap_eV": 4.105, "highest_filled_state_shares": {"O": 0.94, "Si": 0.03, "Hf": 0.01, "Ca": 0.02, "La": 0.0}, "lowest_empty_state_shares": {"O": 0.41, "Si": 0.0, "Hf": 0.58, "Ca": 0.0, "La": 0.0}, "threshold_shift_V": -0.287, "largest_force_left_eV_per_angstrom": 0.067, "dopants": {"Ca": {"effective_coordination_number": 4.62, "oxygen_bond_angstrom": 2.312, "share_of_its_oxygens_on_Si": 0.62, "share_of_its_oxygens_on_Hf": 0.5}, "La": {"effective_coordination_number": 5.31, "oxygen_bond_angstrom": 2.418, "share_of_its_oxygens_on_Si": 0.4, "share_of_its_oxygens_on_Hf": 0.6}}, "Si_O_Si_bridges": 44, "oxygens_on_one_Si": 8, "O_O_bonds": 0}, "structure_from_the_learned_potentials": {"cell_angstrom": [10.5, 10.5, 28.0], "elements": "O Si Si O O Si Si O O Si O O Si O O O O O Si O O O O O O O O O Si O O Si O O O Si Si O O O Si O O O Si O O Si O O Si Si Si O Si O O O O Si O O Si Si Si O Si Si O O O O O O Hf O Hf Hf O O O O Hf Hf O Hf O O O O O O Hf Hf O O Hf Hf O O Hf O O Hf Hf O O O O Hf Hf O O Hf O O Hf O O O O O Hf O O Hf O Hf O Hf O O O O Hf O O O Hf O O O O Hf O O O Ca La O Ca O La", "tags": "011101000001011010001111010101010000000011110111101000111001010111011001112211222121221112221211221122122221111211211122121212111222221211221121111111111", "positions_angstrom": [[0.079, 10.281, 7.758], [6.145, 3.788, 13.311], [6.918, 5.6, 10.963], [0.759, 3.459, 9.875], [1.404, 2.57, 7.554], [7.075, 3.324, 9.166], [5.028, 10.358, 7.123], [2.867, 2.865, 5.444], [10.083, 4.404, 7.778], [9.795, 4.608, 6.167], [2.537, 8.238, 8.527], [6.179, 2.225, 9.937], [1.362, 2.436, 5.933], [6.561, 8.824, 10.513], [5.022, 0.288, 11.218], [9.0, 10.304, 5.599], [8.093, 6.664, 10.551], [5.268, 10.115, 8.702], [1.043, 3.939, 8.354], [8.203, 4.44, 5.815], [8.802, 9.165, 9.473], [5.647, 6.453, 11.472], [9.899, 2.905, 11.971], [0.766, 9.083, 10.28], [4.459, 1.349, 6.819], [10.4, 10.254, 12.774], [0.972, 0.906, 5.543], [4.106, 8.303, 10.489], [0.024, 10.211, 6.121], [0.696, 5.221, 12.416], [4.045, 9.175, 6.59], [6.146, 1.48, 11.358], [6.815, 3.069, 7.598], [0.403, 8.743, 5.6], [2.076, 5.134, 7.959], [9.358, 0.05, 8.811], [3.682, 5.298, 8.181], [0.218, 3.483, 5.406], [10.279, 6.094, 5.717], [7.656, 1.917, 5.48], [4.192, 6.728, 10.895], [7.023, 3.39, 14.569], [7.129, 4.559, 12.2], [9.961, 4.165, 14.35], [0.621, 7.326, 6.34], [3.905, 5.612, 9.747], [5.514, 2.432, 12.521], [5.163, 9.502, 10.205], [8.539, 8.569, 12.174], [2.228, 7.192, 6.129], [1.018, 9.426, 11.903], [4.264, 2.882, 6.29], [7.805, 0.562, 6.344], [8.265, 0.832, 7.889], [9.911, 2.645, 10.38], [1.564, 2.75, 13.419], [6.57, 4.801, 9.594], [6.435, 10.212, 6.34], [4.238, 3.925, 7.548], [1.472, 6.477, 11.763], [4.31, 6.599, 7.428], [1.188, 6.576, 10.181], [3.308, 7.849, 7.138], [0.338, 3.704, 13.058], [1.108, 7.897, 9.209], [9.914, 1.08, 9.944], [7.058, 3.302, 6.028], [8.06, 8.305, 10.666], [3.073, 6.409, 12.044], [5.545, 3.432, 5.411], [0.199, 7.421, 7.924], [8.593, 3.262, 9.694], [9.713, 5.8, 16.868], [1.873, 6.185, 14.892], [4.225, 3.792, 21.068], [0.343, 3.795, 22.543], [5.641, 8.847, 18.504], [6.153, 8.471, 15.246], [5.64, 5.547, 20.585], [3.111, 5.542, 20.78], [2.785, 0.291, 22.591], [7.6, 0.991, 11.798], [6.889, 2.041, 22.169], [8.49, 7.45, 17.33], [8.362, 5.542, 20.781], [6.89, 9.04, 22.169], [4.755, 9.166, 16.669], [7.839, 7.324, 15.405], [4.482, 5.7, 16.564], [8.034, 7.29, 22.592], [5.594, 3.795, 22.54], [5.638, 2.045, 20.583], [0.561, 5.547, 18.43], [1.64, 9.04, 22.17], [6.778, 7.0, 18.228], [9.728, 3.737, 18.93], [1.639, 5.541, 22.171], [4.226, 7.292, 21.07], [9.77, 0.263, 18.9], [0.905, 7.819, 12.515], [1.639, 2.041, 22.169], [0.344, 0.295, 22.542], [1.626, 3.898, 18.059], [9.477, 3.792, 21.069], [9.476, 7.294, 21.069], [0.343, 7.296, 22.545], [0.389, 2.046, 20.585], [6.658, 4.097, 17.855], [10.183, 1.893, 16.757], [8.354, 10.297, 13.164], [5.275, 5.506, 18.333], [3.112, 9.041, 20.781], [9.973, 8.93, 16.902], [3.815, 5.903, 14.755], [8.035, 0.291, 22.591], [9.663, 7.352, 19.013], [8.794, 0.276, 17.034], [1.6, 7.257, 18.213], [2.784, 7.289, 22.593], [3.111, 2.044, 20.779], [4.395, 7.36, 18.984], [8.361, 9.042, 20.78], [3.517, 0.306, 16.867], [2.785, 3.791, 22.594], [2.731, 0.481, 15.128], [9.475, 0.293, 21.067], [1.84, 0.186, 18.042], [5.691, 2.306, 18.369], [8.942, 0.384, 15.019], [4.225, 0.293, 21.068], [5.593, 0.296, 22.541], [0.39, 5.546, 20.586], [8.362, 2.043, 20.779], [5.593, 7.295, 22.544], [0.705, 8.988, 18.512], [0.39, 9.045, 20.585], [4.766, 0.228, 18.868], [6.589, 9.829, 14.009], [6.89, 5.541, 22.17], [5.64, 9.045, 20.586], [7.335, 9.282, 17.292], [4.394, 3.8, 19.018], [8.035, 3.791, 22.593], [0.591, 2.277, 18.481], [4.763, 4.525, 13.688], [2.383, 10.153, 12.139], [4.493, 1.974, 16.873], [3.391, 1.303, 13.081], [8.386, 3.617, 16.305], [7.406, 1.594, 17.51], [0.644, 1.035, 14.65], [4.815, 7.492, 14.291], [10.296, 6.524, 14.515]]}, "structure_after_r2SCAN": {"cell_angstrom": [10.5, 10.5, 28.0], "elements": "O Si Si O O Si Si O O Si O O Si O O O O O Si O O O O O O O O O Si O O Si O O O Si Si O O O Si O O O Si O O Si O O Si Si Si O Si O O O O Si O O Si Si Si O Si Si O O O O O O Hf O Hf Hf O O O O Hf Hf O Hf O O O O O O Hf Hf O O Hf Hf O O Hf O O Hf Hf O O O O Hf Hf O O Hf O O Hf O O O O O Hf O O Hf O Hf O Hf O O O O Hf O O O Hf O O O O Hf O O O Ca La O Ca O La", "tags": "011101000001011010001111010101010000000011110111101000111001010111011001112211222121221112221211221122122221111211211122121212111222221211221121111111111", "positions_angstrom": [[0.079, 10.281, 7.758], [6.256, 3.772, 13.271], [6.987, 5.6, 10.922], [0.763, 3.461, 9.87], [1.404, 2.57, 7.554], [7.094, 3.337, 9.157], [5.028, 10.358, 7.123], [2.867, 2.865, 5.444], [10.083, 4.404, 7.778], [9.795, 4.608, 6.167], [2.537, 8.238, 8.527], [6.17, 2.264, 9.931], [1.362, 2.436, 5.933], [6.599, 8.799, 10.48], [5.094, 0.273, 11.215], [9.0, 10.304, 5.599], [8.17, 6.667, 10.555], [5.268, 10.115, 8.702], [1.043, 3.939, 8.354], [8.203, 4.44, 5.815], [8.825, 9.158, 9.451], [5.717, 6.442, 11.436], [9.954, 2.868, 11.973], [0.776, 9.066, 10.272], [4.459, 1.349, 6.819], [10.51, 10.239, 12.748], [0.972, 0.906, 5.543], [4.153, 8.276, 10.455], [0.024, 10.211, 6.121], [0.801, 5.177, 12.366], [4.045, 9.175, 6.59], [6.209, 1.477, 11.327], [6.815, 3.069, 7.598], [0.403, 8.743, 5.6], [2.076, 5.134, 7.959], [9.358, 0.05, 8.811], [3.682, 5.298, 8.181], [0.218, 3.483, 5.406], [10.279, 6.094, 5.717], [7.656, 1.917, 5.48], [4.258, 6.71, 10.874], [7.171, 3.391, 14.504], [7.208, 4.531, 12.127], [10.132, 4.127, 14.323], [0.621, 7.326, 6.34], [3.938, 5.586, 9.743], [5.615, 2.4, 12.528], [5.202, 9.486, 10.194], [8.591, 8.608, 12.15], [2.228, 7.192, 6.129], [1.1, 9.392, 11.877], [4.264, 2.882, 6.29], [7.805, 0.562, 6.344], [8.265, 0.832, 7.889], [9.928, 2.63, 10.377], [1.694, 2.704, 13.315], [6.632, 4.84, 9.532], [6.435, 10.212, 6.34], [4.238, 3.925, 7.548], [1.553, 6.451, 11.733], [4.31, 6.599, 7.428], [1.243, 6.563, 10.162], [3.308, 7.849, 7.138], [0.459, 3.664, 13.005], [1.116, 7.886, 9.203], [9.944, 1.07, 9.936], [7.058, 3.302, 6.028], [8.102, 8.306, 10.655], [3.149, 6.395, 12.034], [5.545, 3.432, 5.411], [0.199, 7.421, 7.924], [8.604, 3.243, 9.702], [9.889, 5.8, 16.779], [2.033, 6.22, 14.864], [4.453, 3.804, 20.952], [0.572, 3.807, 22.427], [5.837, 8.853, 18.394], [6.319, 8.452, 15.143], [5.869, 5.559, 20.469], [3.339, 5.554, 20.664], [3.013, 0.303, 22.475], [7.682, 0.989, 11.697], [7.117, 2.053, 22.053], [8.686, 7.468, 17.23], [8.59, 5.554, 20.665], [7.118, 9.052, 22.053], [4.947, 9.168, 16.56], [8.036, 7.336, 15.295], [4.743, 5.796, 16.434], [8.262, 7.302, 22.476], [5.822, 3.807, 22.424], [5.866, 2.057, 20.467], [0.769, 5.55, 18.32], [1.868, 9.052, 22.054], [6.985, 7.017, 18.138], [9.954, 3.749, 18.815], [1.868, 5.553, 22.055], [4.455, 7.304, 20.954], [9.973, 0.257, 18.798], [0.975, 7.787, 12.487], [1.868, 2.053, 22.053], [0.572, 0.307, 22.426], [1.833, 3.909, 17.936], [9.705, 3.804, 20.953], [9.704, 7.306, 20.953], [0.571, 7.308, 22.429], [0.617, 2.058, 20.469], [6.845, 4.104, 17.734], [10.388, 1.879, 16.671], [8.466, 10.358, 13.105], [5.488, 5.52, 18.219], [3.34, 9.053, 20.665], [10.172, 8.944, 16.777], [3.971, 5.959, 14.664], [8.263, 0.303, 22.475], [9.868, 7.375, 18.897], [8.976, 0.278, 16.95], [1.796, 7.264, 18.101], [3.013, 7.301, 22.477], [3.339, 2.056, 20.664], [4.601, 7.374, 18.87], [8.59, 9.054, 20.664], [3.717, 0.306, 16.77], [3.014, 3.803, 22.478], [2.888, 0.455, 15.055], [9.704, 0.305, 20.951], [2.042, 0.211, 17.959], [5.876, 2.317, 18.256], [9.074, 0.459, 14.942], [4.453, 0.305, 20.952], [5.821, 0.308, 22.425], [0.619, 5.558, 20.47], [8.59, 2.055, 20.663], [5.821, 7.307, 22.428], [0.907, 8.995, 18.394], [0.618, 9.057, 20.469], [4.957, 0.24, 18.761], [6.723, 9.873, 13.969], [7.118, 5.553, 22.054], [5.868, 9.057, 20.47], [7.526, 9.282, 17.188], [4.594, 3.82, 18.898], [8.264, 3.803, 22.477], [0.82, 2.282, 18.371], [4.896, 4.546, 13.636], [2.494, 10.066, 12.092], [4.698, 1.969, 16.746], [3.512, 1.236, 12.998], [8.585, 3.594, 16.23], [7.605, 1.595, 17.451], [0.798, 1.025, 14.6], [4.98, 7.528, 14.136], [10.434, 6.503, 14.462]]}, "run_times": ["melt and quench of 2 cells with the learned potential PET-MAD, 64 runs (153 atoms): 2,078 to 5,791 s each on 4 vCPUs (AMD EPYC, Intel Xeon).", "r²SCAN relaxation, 127 runs (153 atoms): 92 to 796 s each on 16 vCPUs (AMD EPYC, Intel Xeon).", "HSE06 single point, 4 runs (153 atoms): 467 to 1,190 s each on 16 vCPUs (AMD EPYC, Intel Xeon)."]}